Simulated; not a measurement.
{"formula": "UPtAl", "space_group": "P-62m", "property": "magnetic ground state among collinear orders", "method": {"name": "r²SCAN", "program": "dft", "known_error": "On compounds of Ce, Yb and the actinides in our tests, it told rightly whether a magnet has a net moment or is an antiferromagnet in 29 of 41, and gave moments to 30 of 43 that have no magnetic order."}, "notes": ["The moments are spins alone, and a site's is that within a sphere whose radius is about 0.4 of its atom's shortest bond.", "The values with spin–orbit coupling rest on a further run, with no atom moved and the spins started along c. All the others leave it out.", "A partly filled 5f shell has several states in r²SCAN, and a calculation can end in one that is up to 0.1 eV per atom above the lowest, with another gap and another ranking of the magnetic orders. In our tests, r²SCAN's volumes for metals with moments on uranium ran from 4% too small to 7% too large.", "The moments on uranium are the spins alone, without the orbital moment, which opposes the spin and is usually as large or larger. The real moments on uranium, and their order, may be quite different, and in many such metals they vanish.", "DFT can miss strong correlation in the 5f bands of uranium, so the real states at the Fermi level may be quite different.", "r²SCAN can give a metal moments that are too large, or that the real one lacks, and can choose the wrong order."], "caution": "Some of these results are doubtful; see the notes after them.", "values": {"magnetic_order": "antiferromagnetic", "kind_of_order_is_decided_in_this_method": true, "net_moment_μB_per_formula_unit": 0.0, "site_moments_μB": {"U": [2.16, -2.16, 2.12, -2.12]}, "with_spin_orbit": {"sizes_of_spin_moments_μB": {"U": 1.99}}, "without_it_on_the_same_k_points": {"sizes_of_spin_moments_μB": {"U": 2.16}}, "list_of_orders": [{"order": "the ground state's order (spins opposed in 2/3 of the U–U pairs at 3.63 Å, all at 4.14 Å, 2/3 at 5.29 Å and none at 6.94 Å)", "energy_meV_per_magnetic_atom": -3.2}, {"order": "parallel spins", "energy_meV_per_magnetic_atom": 0}, {"order": "spins opposed in 2/3 of the U–U pairs at 3.63 Å, all at 4.14 Å, none at 5.29 Å and 2/3 at 6.94 Å", "energy_meV_per_magnetic_atom": 2.7}, {"order": "spins opposed in 2/3 of the U–U pairs at 3.63 Å, all at 4.14 Å, 2/3 at 5.29 Å and 2/3 at 6.94 Å", "energy_meV_per_magnetic_atom": 5.5}]}, "measured": ["The measured magnetic order is ferromagnetic, at 1.7 K, from the magnetisation, on a single crystal (Andreev et al., Journal of the Physical Society of Japan, 1999).", "The measured net moment is 1.38 μB per formula unit, at a low temperature, from the magnetisation, on a single crystal (Andreev et al., Journal of the Physical Society of Japan, 1999). In U the orbital moment opposes the spin and is often the larger, so the measured moment can't be compared with a calculated spin, and any nearness of the two is chance.", "A real order can be non-collinear, or repeat over a longer distance than any of the few arrangements that are calculated.", "A measured moment includes the orbital part, which a calculation without spin–orbit coupling leaves out.", "Measured: net moment 0.46 μB/atom (at a low temperature, from the magnetisation, on a single crystal).", "Measured: saturation moment per atom 0.46 μB (magnetisation along the easy c axis)."], "structure": {"cell": {"a": 7.077, "c": 4.129}, "sites": [["U", "3f", 0.4297, 0, 0], ["Pt", "1a", 0, 0, 0], ["Pt", "2d", "1/3", "2/3", 0.5], ["Al", "3g", 0.7676, 0, 0.5]], "relaxed_in": "r²SCAN", "starting_structure": "a calculated one from the Materials Project"}, "ground_state": {"method": "r²SCAN", "program": "dft", "energy_above_hull_meV_per_atom": 0}, "notes_on_the_results": {"notes": ["By their coarse meshes of k-points, the list's energies can be several meV off.", "Spins are opposed in 2/3 of the U–U pairs at 3.64 Å and in all at 4.13 Å.", "This is the lowest state found from 11 collinear starts. The list's distances and energies, per U, are from rougher runs with fewer k-points, on the structure relaxed from parallel spins. With the two compared states relaxed and with the full k-points, this state lies 5.2 meV per U below parallel spins. The list leaves out further states, from +14.6 up.", "In its magnetic order, a distortion strains the crystal by up to 0.4% and shifts atoms by up to 0.03 Å, which is averaged out in the structure that is given."]}}